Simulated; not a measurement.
{"formula": "YCoAl11", "space_group": "C2/m", "property": "orbital make-up of the electronic states", "method": {"name": "r²SCAN, with Löwdin's projections of the states", "program": "our DFT code", "known_error": "In our tests on 61 crystals, our DFT code and VASP agreed within 0.05 eV on a centre and 1 point on a share nine times in ten, but another choice of orbitals often changes a share by 10 to 60% of itself, and typically moves a centre by 0.1 eV, or by 0.3 for an early metal's d and 0.7 for a metal's p."}, "notes": ["Our DFT code projects the states on free atoms' orbitals, made orthogonal by Löwdin's method, and our own script averages over energy, so counts and shares are approximate.", "A shell's centre is the mean energy of the middle 80% of its filled states, over all its element's atoms, and its marks are the means around their 10% and 90% points. Its count includes its share of the bonds, so a formally empty shell has one too.", "Energies are from the Fermi level, and states are counted down to −12 eV, or −17 for Y 4d and Al 3p. A shell may have gaps between its marks, so its centre is a mean and needn't be a level. Weight in a distant band can pull a mark far out, and the centre too.", "Densities of states are of both spins, and are converged to about 5%, except beside narrow peaks and in dips. Those at the Fermi level are averaged over about 0.1 eV, so beside a steep edge they take in its tail.", "The rest of the states lies in shells that aren't named, such as most elements' outer s, or in no orbital, as between the atoms. Most metals' empty p shells aren't projected on, so their neighbours' counts and shares take in part of that weight.", "The d shell of Y is wide enough to take in part of the neighbours' states, so its weight in the filled states and at the Fermi level can be too high.", "The remaining notes are on the crystal's structure and ground state.", "r²SCAN puts the magnetic metals Cr, Fe and Co too low in energy beside many of their compounds, so one that has been made can seem unstable, most of all where that element is among its competing phases."], "values": {"filled_shells": {"Y 4d": {"electrons_per_atom": 2.3, "centre_eV": -2.65, "lower_mark_eV": -6.5, "upper_mark_eV": -0.4}, "Co 3d": {"electrons_per_atom": 8.1, "centre_eV": -2.04, "lower_mark_eV": -3.7, "upper_mark_eV": -0.8}, "Al 3p": {"electrons_per_atom": 2.1, "centre_eV": -4.42, "lower_mark_eV": -8.8, "upper_mark_eV": -1.0}}, "states_at_the_fermi_level_per_eV_per_atom": 0.42, "mean_states_per_eV_per_atom_in_ranges_from_the_fermi_level": {"−1.5 to 0 eV": 0.41, "−0.3 to 0 eV": 0.39, "0 to 0.3 eV": 0.47, "0 to 1.5 eV": 0.47}, "shares_at_the_fermi_level_percent": {"Al 3p": 46, "Co 3d": 15, "Y 4d": 11, "the rest": 28}, "states_at_the_fermi_level_per_eV_per_atom_of_its_element": {"Y 4d": 0.62, "Co 3d": 0.83, "Al 3p": 0.23}}, "structure": {"cell": {"a": 5.105, "b": 12.491, "c": 7.055, "beta": 109.68}, "sites": [["Y", "2a", 0, 0, 0], ["Co", "2d", 0, 0.5, 0.5], ["Al", "2c", 0, 0, 0.5], ["Al", "4e", 0.25, 0.25, 0], ["Al", "8j", 0.1064, 0.3926, 0.2306], ["Al", "8j", 0.1881, 0.1727, 0.3605]], "relaxed_in": "r²SCAN", "starting_structure": "a calculated one from the Alexandria database"}, "ground_state": {"method": "r²SCAN", "program": "our DFT code", "energy_above_hull_meV_per_atom": 74, "magnetic_order": "none"}, "notes_on_the_results": {"notes": ["Within 1.5 eV of the Fermi level the density of states, per eV and atom and averaged over about 0.1 eV, is highest (0.58) at the lower end of that range. Within 1.5 eV of the Fermi level it is lowest (0.34) at −0.95 eV."]}, "run_times": {"this_property": ["Our DFT code, r²SCAN single point with density of states (13 atoms, 384 k-points, 2,250-point k-mesh for the density of states): 33 s on 16 vCPUs (AMD EPYC)."]}}